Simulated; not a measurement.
{"molecule": "IrI", "what": "The cross section and rate for the ionisation of iridium monoiodide by electrons, with its polarisability, in the gas", "formula": "IIr", "about": "Each species is calculated as one molecule in vacuum, in its lowest form found. Molecules are chosen to fill series, and some have never been made.", "series": ["The ions of MI, in the gas", "The ions of IrX, in the gas", "The ions of IrOₙI, in the gas", "The ions of IrIₙ, in the gas", "The ions of IrI(CO)ₙ, in the gas"], "method": {"structure": "The lowest form found of the neutral, a triplet, from starts that the learned potential OrbMol-v2 proposed. It was relaxed in ωB97X-D3(BJ), in PySCF.", "cross_section": "The binary-encounter-Bethe (BEB) model of Kim and Rudd (Phys. Rev. A 50, 3954), a formula with no fitted constant, on the binding and kinetic energies of Hartree–Fock orbitals from PySCF 2.15.1. Those are in def2-TZVP. The level with the largest share (82%) of the orbital that ωB97X-D3(BJ)'s ion lacks is moved to ωB97M-V's vertical ionisation energy, as is any that lies above that, and the others keep Hartree–Fock's energies, which are often too deep. The rates depend strongly on those levels, so they're rougher than the peak. It's the total over all the ions that a collision gives, but leaves out excitation followed by autoionisation. Orbitals of like energies are listed together. Atoms beyond Ne have that basis uncontracted, and SBKJC core potentials, after Huo and Kim (Chem. Phys. Lett. 319, 576). Ionisation from those cores is left out.", "on_G₀W₀'s_levels": "The same sum, on ωB97X-D3(BJ)'s orbitals in that basis, with their binding energies from PySCF's G₀W₀ (density-fitted, by analytic continuation), and with no level moved. Each estimates a band of the photoelectron spectrum, without spin–orbit coupling, though beyond about 20 eV a real band often breaks up into satellites. Levels that DFT puts deeper than 40 eV only keep DFT's energies, and are marked so. A level's make-up is Löwdin's, in the free atoms' orbitals. Each spin has levels of its own, which only roughly stand for the ion's multiplets.", "dipole_and_polarisability": "ωB97M-V without its VV10 term, in PySCF, with all electrons in x2c-TZVPPall and diffuse functions. The polarisability is the electronic part alone, from the dipole in small static fields."}, "checks_against_measurements": ["On 1 measured peak cross section of a transition metal's compound, BEB on Hartree–Fock's levels is off by 0.30 Å² (2.0%), but that is too few to judge. BEB on G₀W₀'s levels is off by 9.7%.", "The rates, and the cross sections away from the peak, aren't checked.", "On 23 measured first photoelectron bands of transition metals' compounds (mostly closed shells), G₀W₀ is off by a mean of 0.25 eV (2.6%) and at most 0.7 eV, which passes the limit of 5% that was set beforehand. Their deeper levels aren't checked.", "On 16 measured polarisabilities (of hydrides, halides, three metallocenes and OsO4), ωB97M-V is off by a mean of 0.31 Å³ (3.6%), which passes the limit of 6% that was set beforehand, as do its trends. It had no case like this one, so this counts as unchecked."], "vertical_ionisation_energy_eV": {"ωB97M-V": 8.59, "PBE0-D3(BJ)": 8.44, "r²SCAN-D4": 8.39, "B2GP-PLYP-D3(BJ)": 8.46, "CCSD(T)": 8.41}, "Hartree–Fock_orbitals_[binding_eV,kinetic_eV,electrons]": [[8.8, 28.8, 1, "moved to the ionisation energy"], [9.1, 21.7, 1], [9.2, 34.8, 1], [9.3, 19.4, 1], [9.8, 13.3, 1], [9.9, 26.3, 1], [10.6, 57.4, 1], [11.8, 41.1, 1], [11.8, 58.4, 1], [12.4, 32.1, 1], [12.5, 52.0, 1], [12.8, 49.3, 1], [13.1, 46.7, 1], [13.6, 52.9, 1], [23.6, 11.4, 2], [64.4, 60.5, 3], [68.1, 59.7, 3], [112.2, 45.8, 1], [114.9, 45.2, 1]], "BEB_cross_section_Å²": {"10 eV": 0.399, "12 eV": 1.62, "15 eV": 3.76, "20 eV": 6.6, "30 eV": 9.76, "50 eV": 11.7, "70 eV": 11.7, "100 eV": 11.0, "200 eV": 8.34, "500 eV": 4.78, "1000 eV": 2.87}, "its_peak": {"eV": 59, "Å²": 11.8}, "BEB_rate_coefficient_for_Maxwellian_electrons_m³_per_s": {"kT = 2 eV": {"value": 7.6e-16, "with_the_methods'_highest_and_lowest_ionisation_energies": [7.6e-16, 7.8e-16]}, "kT = 3 eV": {"value": 4.9e-15, "with_the_methods'_highest_and_lowest_ionisation_energies": [4.9e-15, 5e-15]}, "kT = 5 eV": {"value": 2.6e-14, "with_the_methods'_highest_and_lowest_ionisation_energies": [2.6e-14, 2.6e-14]}, "kT = 10 eV": {"value": 1.1e-13, "with_the_methods'_highest_and_lowest_ionisation_energies": [1.1e-13, 1.1e-13]}}, "on_G₀W₀'s_levels": {"G₀W₀_levels_[binding_eV,kinetic_eV,electrons,make-up]": [[8.2, 36.4, 1, "53% I 5p, 46% Ir 5d"], [8.5, 37.5, 1, "55% Ir 5d, 32% Ir 6s"], [8.8, 30.6, 1, "67% I 5p, 32% Ir 5d"], [9.0, 56.4, 1, "100% Ir 5d"], [9.1, 27.6, 1, "75% I 5p, 25% Ir 5d"], [9.4, 34.1, 1, "44% Ir 5d, 38% Ir 6s"], [9.9, 16.0, 1, "86% I 5p"], [9.9, 57.4, 1, "100% Ir 5d"], [10.5, 32.7, 1, "53% Ir 5d, 46% I 5p"], [10.5, 57.8, 1, "99% Ir 5d"], [11.1, 39.6, 1, "68% Ir 5d, 32% I 5p"], [11.5, 43.8, 1, "75% Ir 5d, 25% I 5p"], [11.7, 26.8, 1, "60% I 5p, 31% Ir 5d"], [12.0, 31.4, 1, "51% I 5p, 41% Ir 5d"], [20.8, 11.6, 2, "92% I 5s"], [58.6, 60.8, 3, "100% Ir 5p", "DFT's"], [60.2, 60.5, 3, "100% Ir 5p", "DFT's"], [102.5, 46.7, 2, "100% Ir 5s", "DFT's"]], "BEB_cross_section_Å²": {"10 eV": 0.633, "12 eV": 2.17, "15 eV": 4.68, "20 eV": 7.76, "30 eV": 11.2, "50 eV": 13.2, "70 eV": 13.2, "100 eV": 12.4, "200 eV": 9.38, "500 eV": 5.35, "1000 eV": 3.2}, "its_peak": {"eV": 58, "Å²": 13.3}, "BEB_rate_coefficient_for_Maxwellian_electrons_m³_per_s": {"kT = 2 eV": 1e-15, "kT = 3 eV": 6.3e-15, "kT = 5 eV": 3.1e-14, "kT = 10 eV": 1.2e-13}, "agreement": "Its first level, at 8.20 eV, is 4% below ωB97M-V's vertical ionisation energy without its spin–orbit shift. Its peak is 13% above that on Hartree–Fock's levels, and its rate at kT = 3 eV is 27% above theirs."}, "in_ωB97M-V": {"dipole_moment_D": 2.97, "mean_polarisability_Å³": 11.4}, "atoms_in_ωB97X-D3(BJ)_Å": "Ir 0.000 0.000 0.000; I -2.407 0.069 -0.508", "run_times": ["ωB97X-D3(BJ) relaxations of a neutral species, with its vibrations, and its single points in four functionals and with spin–orbit coupling, and its ions at that structure, its Hartree–Fock orbitals and its dipole in small fields, in PySCF (2 atoms): 704 s on 4 vCPUs (AMD EPYC).", "ωB97X-D3(BJ) single points of a neutral and its cation, with the neutral's Hartree–Fock orbitals and G0W0 levels, in PySCF (2 atoms): 16 s on 4 vCPUs (AMD EPYC)."]}